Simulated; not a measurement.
{"subject": "A step of wet etching: the W–N bond of WO₂(OH)–NHWO₂OH, attacked in water by H₃O⁺ (hydrolysis), with 3 further water molecules", "context": "The cluster is a free molecule that stands for one site of the oxidised surface of a nitride of W, with no lattice to hold it. A metal starts with at most four neighbours here, fewer than it has in many solids, and so may react far more easily than its film. Its levels include its uptake of water, which is taken to be fast, so they aren't like for like with a nonmetal's. It can take up only the case's own few waters, which it shares with any second metal, so it may still have too few. The etchant is met in acid baths. Clusters and etchants are crossed systematically, so this needn't be a workable etch, and one step's rate isn't a film's etch rate.", "cluster_smiles": "[O]=[W](=[O])([OH])[NH:2][W:1](=[O])(=[O])[OH]", "etchant_smiles": "[OH3+:3]", "numbered_atoms": "1 is the centre, 2 leaves it, and 3 or an atom like it attacks. Protons on N, O, S and halogens are free to move, so the names are of the starting forms.", "total_charge": 1, "method": {"search": "A learned potential (OrbMol-v2), with a correction for the solvent that we fitted to DFT, searched at random for the complexes, intermediates and saddles, with protons passing directly or by way of the other molecules. It kept only paths on which the named etchant breaks the named bond, though a water may bind the centre too, and which leave the cluster's other bonds whole. So an attack by another of the molecules, on another bond or on a capping group may be faster. It also left out structures with a further bridge to a metal, which can be much lower. Most of that search ran on a quicker network that we taught to copy the potential, which then refined the lowest. A second search tried more of the waters on each metal, and other ways of sharing them and their protons, at the minima and saddles of the likelier paths, and a third did so again at those that then seemed to decide the barrier. DFT converged those that seemed clearly lower, and ωB97M-V chose among them. B3LYP-D4 binds each of a metal's ligands about 10 kJ/mol more weakly than ωB97M-V. That, and its liking for H₃O⁺, were then allowed for in choosing those forms, the paths and the side wells. All structures are closed shells, so no path by way of radicals, or of the solid's own electrons and holes, was searched.", "structures_and_vibrations": "B3LYP-D4 in PySCF, in a C-PCM continuum of water with SMD's radii (but at least 2 Å for metals), then converged the lowest candidates, followed each saddle downhill to both its ends by relaxations in short steps, and gave the vibrations, by differences of its forces. Its basis is def2-SVP on H to F, and def2-TZVP on heavier atoms without the main groups' f functions, with diffuse functions on N, chalcogens and halogens. Every structure, vibration and energy here is from DFT or beyond. ", "energies": "Final energies are single points by PySCF, in the def2-TZVPD basis with density fitting, in SMD's continuum of water at 25 °C, with SMD18's radii for Br and I and at least 2 Å for each metal. Elements past Kr have def2's scalar-relativistic core potentials, and there is no other relativity, no spin–orbit coupling and no counterpoise correction. The second continuum is C-PCM, with 1.2 times the van der Waals radii (1.32 Å for H, and at least 2.4 Å for metals) and no surface tensions. The values in a vacuum are on the same structures. There most ions with two or more negative charges don't bind their last electrons, which only the basis holds in. CCSD(T) is a composite estimate of its basis limit in a vacuum, with ωB97M-V's solvation energy added: Hartree–Fock in quadruple zeta, MP2's correlation extrapolated from triple and quadruple zeta (both by PySCF), and Psi4's DLPNO-CCSD(T) less its local MP2 in triple zeta, with its normal cut-offs, but for a tight one on pairs and looser ones on triples. The bases are jun-cc-pV(n+d)Z for H, B to F and Al to Cl, cc-pwCVnZ for the d block, and aug-cc-pwCVnZ less its highest diffuse shell for the heavier p block, with core potentials from Cu on. The d block's outer cores and the heavier p block's d shells are correlated, and other cores are frozen. On 14 small reactions of ours, the local approximation was 0.014 eV (0.6% of their mean size) from canonical CCSD(T) on average, and at most 0.04 eV (3%), and bound every complex a little too weakly.", "charges_and_bond_orders": "Charges, Wiberg's bond orders (both in intrinsic atomic orbitals) and frontier levels are ωB97M-V's in SMD. Atoms are numbered by their lines in that point's own structure, and angles are in degrees.", "free_energies": "A free energy adds to each method's energy the zero-point and thermal terms of a rigid rotor and harmonic oscillator, with Grimme's free-rotor entropy for soft modes, at 1 mol/L. Each state is the lowest arrangement that was found for it, with no symmetry number or entropy of conformers, so values are for one bond. Changes of conformer and of hydrogen bonds, the moves of protons away from an intermediate's centre or within the reactants' and products' complexes, and a metal's uptake of water are all taken to be fast.", "barriers_and_rates": "The barrier is the largest rise in free energy along the path, from the separate reactants, their complex, or any intermediate that is reached before that rise's top. B3LYP-D4, with estimated thermal terms, judges which minima off the path are so reached. But where such a minimum seemed deep enough to raise the barrier, and its way in lay within about 30 kJ/mol of that top, ωB97M-V at 25 °C settles it for all methods. Every method's barrier is along the path that is lowest by ωB97M-V, which needn't be its own lowest. Rates are Eyring's, with no tunnelling or recrossing. The continuum is that of pure water at 25 °C at every temperature, which is a rough stand-in for a hot or concentrated bath, and its own entropy is counted in the energy. Bringing molecules together costs a gas's entropy here, so a barrier from the separate reactants probably grows too fast with temperature, by roughly 15 kJ/mol in 100 K, and these rates give no reliable activation energy."}, "known_errors": "These calculations missed their check against measurements, in every method. On 31 measured rates of molecules in water, ωB97M-V's barriers are 13 kJ/mol (17%) off on average, which is over a hundredfold in rate. It orders 49 of 53 clearly different pairs of molecules' rates rightly, but its differences are about as far off as the measured ones are large. Against 19 etch rates of Si, Ge and their compounds, each taken as one site's barrier, it's 27 kJ/mol (30%) off, and orders only 16 of 21 clear pairs rightly, so it doesn't predict selectivities. Its 22 activation energies are 30 kJ/mol (51%) too low on average. No molecule tested an oxidation, fluoride's attack on Si, or any bond of Si or Ge but Si–O, and nothing tested HfO₂, ZrO₂, a low-k film or any III–V compound but AlN. For metals, ωB97M-V's barriers are 15 kJ/mol (29%) too low on average for eight exchanges on dissolved Al and Ga. Against nine etch rates of metals' oxides they are 44 (54%) too low, and order only 8 of 14 clear pairs rightly. Water's own path also runs in such a bath, so a barrier above water's doesn't mean that this etchant slows the step. In our own tests, three new searches in place of the one, with an earlier and less thorough way of following them up, moved 102 barriers by 4 kJ/mol (6%) on average, 13 of them by over 10, and by at most 26. Converging and vibrating the structures again in a triple-zeta basis on every atom moved 21 smaller cases' barriers by 1.2 kJ/mol (1.4%) on average, and by at most 4. The forces leave out the grid's response. Adding it, on a finer grid, moved 34 structures' free energies by 0.3 kJ/mol on average (0.4% of a typical barrier), and by at most 3.", "separate_reactants": {"about": "The zero of every level is the cluster alone at 1 mol/L, and the etchant together with its waters at 1 mol/L, each in the continuum. Its metal has taken up no more water there, so the other levels include any that it then binds.", "cluster": {"centre": "W6", "centre's_charge": 2.09, "centre's_neighbours": [{"atoms": "W6–N5", "group": "NH(W), which leaves", "length_ang": 1.965, "bond_order": 0.86, "charge": -1.01, "hydrogen_bonds_accepted": 0}, {"atoms": "W6–O7", "group": "O", "length_ang": 1.73, "bond_order": 1.67, "charge": -0.71, "hydrogen_bonds_accepted": 0, "angle_from_the_leaving_atom": 108}, {"atoms": "W6–O8", "group": "OH", "length_ang": 1.885, "bond_order": 0.89, "charge": -0.78, "hydrogen_bonds_accepted": 0, "angle_from_the_leaving_atom": 112}, {"atoms": "W6–O9", "group": "O", "length_ang": 1.725, "bond_order": 1.7, "charge": -0.7, "hydrogen_bonds_accepted": 0, "angle_from_the_leaving_atom": 108}], "highest_filled_eV": -10.733, "lowest_empty_eV": -0.063}, "etchant_with_its_waters": {"molecules": "H₃O⁺ + 3 H₂O", "highest_filled_eV": -12.24, "imaginary_modes_counted_as_real_per_cm": ["30i"]}}, "mechanism": "hydrolysis, in which the metal's uptake of water isn't counted as a step of its own", "lowest_path_found": [{"point": "the reactants' complex", "molecules": "W₂H₁₂NO₁₀⁺", "free_energy_at_25_C_kJ_per_mol": {"ωB97M-V": -48.7, "PBE0-D3(BJ)": -21.0, "r²SCAN-D4": -39.7, "LC-ωPBE-D3(BJ)": -51.0, "ωB97M-V in C-PCM": -77.7}, "energy_without_thermal_terms_by_ωB97M-V_kJ_per_mol": -135.1, "centre": "W6", "centre's_charge": 2.05, "centre's_neighbours": [{"atoms": "W6–N5", "group": "NH₂(W), which leaves", "length_ang": 2.188, "bond_order": 0.49, "charge": -0.94, "hydrogen_bonds_accepted": 0}, {"atoms": "W6–O7", "group": "OH₂", "length_ang": 2.268, "bond_order": 0.25, "charge": -0.73, "hydrogen_bonds_accepted": 0, "angle_from_the_leaving_atom": 76}, {"atoms": "W6–O8", "group": "O", "length_ang": 1.727, "bond_order": 1.72, "charge": -0.67, "hydrogen_bonds_accepted": 0, "angle_from_the_leaving_atom": 93}, {"atoms": "W6–O9", "group": "O", "length_ang": 1.737, "bond_order": 1.65, "charge": -0.67, "hydrogen_bonds_accepted": 1, "angle_from_the_leaving_atom": 95}, {"atoms": "W6–O10", "group": "OH₂", "length_ang": 2.314, "bond_order": 0.22, "charge": -0.72, "hydrogen_bonds_accepted": 0, "angle_from_the_leaving_atom": 77}, {"atoms": "W6–O13", "group": "OH", "length_ang": 1.91, "bond_order": 0.85, "charge": -0.79, "hydrogen_bonds_accepted": 0, "angle_from_the_leaving_atom": 154}]}, {"point": "saddle 1", "what": "Between the two ends of its descents, W6–N5 breaks.", "unstable_mode_per_cm": "52i", "that_mode_mostly_changes": ["N5–W6"], "free_energy_at_25_C_kJ_per_mol": {"ωB97M-V": -5.6, "PBE0-D3(BJ)": 16.4, "r²SCAN-D4": -3.1, "LC-ωPBE-D3(BJ)": -5.8, "ωB97M-V in C-PCM": -24.6}, "energy_without_thermal_terms_by_ωB97M-V_kJ_per_mol": -91.3, "centre": "W6", "centre's_charge": 2.08, "centre's_neighbours": [{"atoms": "W6–N5", "group": "NH₂(W), which leaves", "length_ang": 2.974, "bond_order": 0.07, "charge": -0.91, "hydrogen_bonds_accepted": 0}, {"atoms": "W6–O7", "group": "OH", "length_ang": 1.949, "bond_order": 0.71, "charge": -0.79, "hydrogen_bonds_accepted": 1, "angle_from_the_leaving_atom": 76}, {"atoms": "W6–O8", "group": "O", "length_ang": 1.723, "bond_order": 1.72, "charge": -0.67, "hydrogen_bonds_accepted": 0, "angle_from_the_leaving_atom": 171}, {"atoms": "W6–O9", "group": "O", "length_ang": 1.743, "bond_order": 1.6, "charge": -0.68, "hydrogen_bonds_accepted": 1, "angle_from_the_leaving_atom": 84}, {"atoms": "W6–O10", "group": "OH₂", "length_ang": 2.307, "bond_order": 0.23, "charge": -0.72, "hydrogen_bonds_accepted": 0, "angle_from_the_leaving_atom": 81}, {"atoms": "W6–O13", "group": "OH", "length_ang": 1.913, "bond_order": 0.82, "charge": -0.81, "hydrogen_bonds_accepted": 0, "angle_from_the_leaving_atom": 71}], "other_imaginary_modes_counted_as_real_per_cm": ["32i"]}, {"point": "the products' complex", "molecules": "WH₈NO₅⁺ + WH₄O₅", "free_energy_at_25_C_kJ_per_mol": {"ωB97M-V": -91.7, "PBE0-D3(BJ)": -71.7, "r²SCAN-D4": -89.2, "LC-ωPBE-D3(BJ)": -95.7, "ωB97M-V in C-PCM": -113.3}, "energy_without_thermal_terms_by_ωB97M-V_kJ_per_mol": -182.2, "centre": "W6", "centre's_charge": 2.13, "centre's_neighbours": [{"atoms": "W6–N5", "group": "NH₃(W), which leaves", "length_ang": 5.994, "bond_order": 0, "charge": -0.77, "hydrogen_bonds_accepted": 0}, {"atoms": "W6–O7", "group": "OH", "length_ang": 1.931, "bond_order": 0.76, "charge": -0.79, "hydrogen_bonds_accepted": 1}, {"atoms": "W6–O8", "group": "OH", "length_ang": 1.907, "bond_order": 0.85, "charge": -0.8, "hydrogen_bonds_accepted": 0}, {"atoms": "W6–O9", "group": "O", "length_ang": 1.726, "bond_order": 1.74, "charge": -0.67, "hydrogen_bonds_accepted": 0}, {"atoms": "W6–O12", "group": "OH₂", "length_ang": 2.306, "bond_order": 0.23, "charge": -0.74, "hydrogen_bonds_accepted": 0}, {"atoms": "W6–O13", "group": "O", "length_ang": 1.744, "bond_order": 1.55, "charge": -0.73, "hydrogen_bonds_accepted": 1}]}], "barrier": {"at_25_C_kJ_per_mol": {"ωB97M-V": 43.1, "PBE0-D3(BJ)": 37.4, "r²SCAN-D4": 36.5, "LC-ωPBE-D3(BJ)": 45.2, "ωB97M-V in C-PCM": 53.0}, "range_over_the_methods_kJ_per_mol": 16.5, "that_range_as_percent_of_ωB97M-V's_barrier": 38, "by_ωB97M-V_it_runs": "from the reactants' complex to saddle 1", "its_parts_by_ωB97M-V_kJ_per_mol": {"energy_in_a_vacuum": 86.0, "the_continuum": -42.2, "zero_point_energy": -2.0, "thermal_enthalpy": -2.2, "minus_T_times_entropy": 3.5}, "the_same_rise_by_the_structures'_B3LYP-D4_kJ_per_mol": 34.3}, "rates": [{"celsius": 25, "barrier_by_ωB97M-V_kJ_per_mol": 43.1, "log10_of_the_rate_per_second_with_1_mol_per_L_of_etchant": {"ωB97M-V": 5.2, "PBE0-D3(BJ)": 6.2, "r²SCAN-D4": 6.4, "LC-ωPBE-D3(BJ)": 4.9, "ωB97M-V in C-PCM": 3.5}}, {"celsius": 80, "barrier_by_ωB97M-V_kJ_per_mol": 43.9, "log10_of_the_rate_per_second_with_1_mol_per_L_of_etchant": {"ωB97M-V": 6.4, "PBE0-D3(BJ)": 7.2, "r²SCAN-D4": 7.3, "LC-ωPBE-D3(BJ)": 6.1, "ωB97M-V in C-PCM": 4.9}}, {"celsius": 160, "barrier_by_ωB97M-V_kJ_per_mol": 45.4, "log10_of_the_rate_per_second_with_1_mol_per_L_of_etchant": {"ωB97M-V": 7.5, "PBE0-D3(BJ)": 7.4, "r²SCAN-D4": 8.3, "LC-ωPBE-D3(BJ)": 7.2, "ωB97M-V in C-PCM": 6.3}}], "net_reaction": {"about": "That bond's reaction with the neutral reagent, between separate molecules in the continuum with no explicit water, each at 1 mol/L but for water, which is pure. The form of [NH2][W](=[O])(=[O])[OH] that is used has NH₃(W) and O(W) in place of the named form's NH₂(W) and OH(W), since none was found that is clearly lower by ωB97M-V. Against eight measured equilibria, ωB97M-V's net reactions are 28 kJ/mol (109%) too favourable for the four in which HF replaces a borate's OH, and 6 (47%) off on average for the rest.", "smiles": "O + [O]=[W](=[O])([OH])[NH][W](=[O])(=[O])[OH] >> [NH2][W](=[O])(=[O])[OH] + [O]=[W](=[O])([OH])[OH]", "free_energy_at_25_C_kJ_per_mol": {"ωB97M-V": -50.4, "PBE0-D3(BJ)": -48.0, "r²SCAN-D4": -55.8, "LC-ωPBE-D3(BJ)": -50.9, "CCSD(T)": -55.1, "ωB97M-V in C-PCM": -48.9}, "energy_without_thermal_terms_by_ωB97M-V_kJ_per_mol": -41.8}, "starts_in_the_search": 11272, "series": ["MO₂(OH)–NHMO₂OH, in which what changes is the element M", "WO₂(OH)–NHWO₂OH with each etchant"], "structures_ang": {"the separate cluster": ["O 1.040 -1.077 -1.860", "W 0.674 -1.656 -0.275", "O 2.083 -2.374 0.423", "O -0.694 -2.953 -0.305", "N 0.185 -0.097 0.815", "W -0.658 1.573 0.216", "O -1.735 1.180 -1.079", "O 0.614 2.803 -0.432", "O -1.555 2.213 1.544", "H -1.362 -2.948 -1.013", "H 0.420 -0.152 1.815", "H 0.988 3.489 0.150"], "the reactants' complex": ["O -1.302 -1.825 -0.769", "W 0.363 -1.936 -0.288", "O 0.979 -3.299 -1.475", "O 0.327 -2.710 1.255", "N 0.404 0.062 0.604", "W -0.601 1.887 -0.065", "O -2.307 0.433 0.280", "O 0.766 2.873 0.313", "O -0.432 1.524 -1.756", "O -1.015 1.890 2.211", "O 2.616 -1.611 0.120", "O 1.147 -0.627 -1.966", "O -2.059 3.119 -0.126", "H -1.919 1.688 2.508", "H 0.113 -0.092 1.576", "H 1.223 -1.092 -2.815", "H 1.871 -3.674 -1.387", "H -0.740 2.694 2.684", "H 1.392 0.329 0.678", "H 3.045 -2.301 0.654", "H -3.173 0.772 0.002", "H 3.192 -1.456 -0.648", "H 0.629 0.200 -2.126", "H -2.187 -0.457 -0.133", "H -2.332 3.609 0.668"], "saddle 1": ["O -2.448 -0.908 2.275", "W -1.609 -1.039 0.765", "O -2.840 -1.135 -0.440", "O -0.125 -1.897 -0.663", "N -0.981 0.788 0.399", "W 1.795 1.364 -0.499", "O 1.149 0.063 -1.797", "O 3.294 1.909 -1.151", "O 2.222 0.195 0.720", "O 0.657 2.769 -1.931", "O 0.317 -1.216 1.933", "O -1.563 -3.236 1.153", "O 1.216 2.766 0.667", "H 0.390 -1.189 -1.164", "H -1.419 1.333 -0.345", "H -1.645 -3.490 2.088", "H 0.842 2.679 -2.882", "H -0.311 2.809 -1.848", "H -0.725 1.394 1.180", "H 0.252 -0.961 2.867", "H 1.103 -0.738 1.552", "H -0.829 -3.759 0.786", "H 0.750 0.344 -2.636", "H -0.508 -2.489 -1.332", "H 1.015 3.644 0.304"], "the products' complex": ["O 2.718 1.683 1.331", "W 1.204 1.773 0.504", "O 0.781 3.444 0.541", "O -0.414 1.332 -1.013", "N 2.206 2.037 -1.453", "W -2.077 -1.976 -0.237", "O -0.227 -2.245 -0.719", "O -3.081 -2.982 1.033", "O -2.812 -2.622 -1.659", "O 1.557 -0.353 -0.123", "O -0.038 1.006 1.773", "O -0.958 -1.505 1.723", "O -2.466 -0.276 -0.252", "H -1.183 0.779 -0.715", "H 2.578 1.152 -1.810", "H 2.994 2.688 -1.368", "H 2.259 -0.819 0.358", "H 0.857 -1.026 -0.350", "H 1.581 2.416 -2.173", "H -0.860 1.498 1.938", "H -0.283 -2.142 2.008", "H -2.957 -2.749 1.969", "H -0.535 -0.603 1.750", "H -0.058 -2.621 -1.599", "H -0.785 2.111 -1.458"]}, "run_times": ["search by a learned potential (OrbMol-v2) plus a model of solvation (25 atoms): 624 s on 32 vCPUs (AMD EPYC).", "convergence of saddles, with the descents to their ends, by B3LYP-D4 in C-PCM water, in PySCF, 2 runs (25 atoms): 791 to 842 s each on 16 vCPUs (AMD EPYC, Intel Xeon).", "relaxation of the lowest candidates by B3LYP-D4 in C-PCM water, in PySCF, 6 runs (25 atoms): 172 to 678 s each on 16 vCPUs (AMD EPYC, Intel Xeon).", "search by a learned potential (OrbMol-v2) plus a model of solvation, 7 runs (8 to 25 atoms): 17 to 630 s each on 16 vCPUs (AMD EPYC, Intel Xeon).", "vibrations by B3LYP-D4 in C-PCM water, in PySCF, 5 runs (25 atoms): 493 to 975 s each on 32 vCPUs (AMD EPYC, Intel Xeon).", "def2-TZVPD single points in PySCF, in four functionals in SMD water, and in ωB97M-V also in C-PCM and a vacuum, 7 runs (25 atoms): 759 to 1,102 s each on 8 vCPUs (AMD EPYC, Intel Xeon).", "relaxation of the lowest candidates by B3LYP-D4 in C-PCM water, in PySCF (12 atoms): 436 s on 8 vCPUs (Intel Xeon).", "vibrations by B3LYP-D4 in C-PCM water, in PySCF (12 atoms): 219 s on 16 vCPUs (AMD EPYC).", "relaxation of the lowest candidates by B3LYP-D4 in C-PCM water, in PySCF, 5 runs (3 to 13 atoms): 17 to 107 s each on 4 vCPUs (AMD EPYC).", "vibrations by B3LYP-D4 in C-PCM water, in PySCF, 5 runs (3 to 13 atoms): 7 to 149 s each on 4 vCPUs (AMD EPYC, Intel Xeon).", "search by a learned potential (OrbMol-v2) plus a model of solvation, 3 runs (3 to 8 atoms): 10 to 144 s each on 4 vCPUs (AMD EPYC).", "def2-TZVPD single points in PySCF, in four functionals in SMD water, and in ωB97M-V also in C-PCM and a vacuum, 6 runs (3 to 13 atoms): 18 to 592 s each on 4 vCPUs (AMD EPYC, Intel Xeon)."]}